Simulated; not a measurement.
{"formula": "Sr2PdIn6", "space_group": "P-3m1", "property": "electric field gradients and quadrupole couplings", "method": {"name": "r²SCAN", "program": "dft", "known_error": "In our tests on 74 crystals, 83 quadrupole couplings of various elements lay typically 10% from the measured ones, and within 25% four times in five, though small ones can be far off."}, "notes": ["The gradients are for atoms at rest. Vzz is the tensor's principal value of largest size. A coupling is the size of eQVzz/h, for the isotope's tabulated quadrupole moment Q (Stone, IAEA, INDC(NDS)-0833, 2021).", "Spin–orbit coupling is left out, which can move the gradients at and beside In. In our tests it moved some heavy elements' by next to nothing, and Bi's in Bi₂Se₃ by over half."], "caution": "Some of these results are doubtful; see the notes after them.", "values": {"sites": {"Sr": {"Vzz_1e21_V_per_m2": 2.1, "asymmetry": 0.0, "isotope": "87Sr", "quadrupole_coupling_size_MHz": 15.5, "highest_NQR_line_MHz": 2.58}, "Pd": {"Vzz_1e21_V_per_m2": null}, "In": {"Vzz_1e21_V_per_m2": -6.1, "asymmetry": 0.57, "Vzz_axis": "at 39° to its shortest bond (to Pd)", "isotope": "115In", "quadrupole_coupling_size_MHz": 114, "highest_NQR_line_MHz": 18.5}}}, "structure": {"cell": {"a": 6.56, "c": 6.358}, "sites": [["Sr", "2d", "1/3", "2/3", 0.155], ["Pd", "1a", 0, 0, 0], ["In", "6i", 0.1711, 0.8289, 0.6861]], "relaxed_in": "r²SCAN", "starting_structure": "a calculated one from the Alexandria database"}, "ground_state": {"method": "r²SCAN", "program": "dft", "energy_above_hull_meV_per_atom": 77, "magnetic_order": "none"}, "notes_on_the_results": {"notes": ["In 10²¹ V/m², Vzz comes out as +0.12 (asymmetry 0.00) at Pd. That isn't given as a value, since it changes much with the k-points.", "By Löwdin's projections, In's p orbital along the axis of Vzz holds 0.73 electrons, and the two across it 0.64 each on average. These counts move charge from anions to cations, so they compare only between sites with like neighbours, and to about 0.03 electron. In our tests an imbalance of under 0.2 electron followed the gradient poorly.", "At Sr, a coarser mesh of k-points may change the gradient by up to a quarter, or by 0.04 × 10²¹ V/m² where it is small."]}, "run_times": {"this_property": ["r²SCAN single point with electric field gradients, 2 runs (9 atoms): 10 s (900 k-points) and 21 s (13×13×13 k-mesh) on 16 vCPUs (AMD EPYC).", "r²SCAN single point (9 atoms, 486 k-points): 15 s on 4 vCPUs (AMD EPYC).", "Together these used 9.3 vCPU-minutes."]}}